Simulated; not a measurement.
{"material": "amorphous SiO₂/largely crystalline HfO₂ with an oxide layer of 50% Bi and 50% Sn, at 3.6×10¹⁴ cations/cm²", "family": "thinner and thicker dipole layers between amorphous silica and largely crystalline hafnia", "design": {"dopant": "Bi", "codopant": "Sn", "share": 50, "cations": 4}, "added_cations_1e14_per_cm2": {"Bi": 1.81, "Sn": 1.81}, "method": "Learned potentials made this structure. NEP89 quenched the two films, and PET-MAD relaxed them, and then, with every mass set to 25 u, melted the middle of the stack at 5000 K, held it at 3200 K for 4.5 ps, cooled it to 1400 K in 9 ps and then to 100 K, and relaxed it. r²SCAN at 500 eV (PAW, Γ point, dipole correction) then relaxed it for up to 12 steps, towards 0.12 eV/Å. Atoms tagged 0 stayed where the potentials put them, and those tagged 2 moved as one body. The undoped stacks' and crystalline oxides' values were calculated beforehand in the DFT code, with the same PAW files. A threshold shift is the vacuum step of a blank, which is the same stack with a layer of HfO₂, less this stack's. The blank's layer has as many cations as this one. What HSE06 adds to the blank is taken from a blank with eight. No cell was tested for whether bonds still join the silica to the hafnia.", "check_against_measurements": "At this dose the method failed its check. With La, Al and Y, mean shifts from the blank were 0.165 V off, where predicting no shift gives 0.166, though the three came out in the measured order. From the stack with no layer, which wasn't the check's zero, they were 0.05 V off. The measured values were interpolated or scaled from other doses, and the other elements and quantities are unchecked at this one. No measured shift was compared for Bi. No measured shift was compared for Sn.", "limits": "There is no silicon channel, gate metal or fixed charge, and the layer was put at the interface by hand. The potentials have no explicit long-range electrostatics. PET-MAD's energies favour large dipoles more than r²SCAN's do, so it probably exaggerates differences between layers. The slab's free faces can set its gap. The melt's height is fixed by an assumed volume for each oxide, which the added thickness mostly repeats.", "note": "This is one small glass. Its step scatters from glass to glass by 0.6 to 1.2 V, depending on the layer, so only the mean of many is a prediction. A state's shares are as the DFT code divides it among the atoms, and another division would give other shares.", "zero_of_the_shifts": "The blank only adds HfO₂ to HfO₂, which should shift nothing, yet its vacuum step lies 0.21 ± 0.05 V from that of the stack with no layer, for an unknown cause. So the zero of these shifts is unsure by about that much, and those from the blank were mostly more negative than the measured ones. This layer's mean shift is negative from the blank and positive from the stack with no layer, so the calculation doesn't show which way it moves a threshold.", "threshold_shift_of_all_cells_V": {"mean": -0.192, "standard_error": 0.061, "cells": 123, "mean_from_the_stack_with_no_layer": 0.01}, "r2SCAN": {"vacuum_step_hafnia_less_silica_eV": -1.812, "slab_gap_eV": 3.776, "highest_filled_state_shares": {"Si": 0.03, "O": 0.87, "Hf": 0.0, "Sn": 0.0, "Bi": 0.09}, "lowest_empty_state_shares": {"Si": 0.02, "O": 0.4, "Hf": 0.01, "Sn": 0.01, "Bi": 0.56}, "threshold_shift_V": 0.456, "largest_force_left_eV_per_angstrom": 0.12, "dopants": {"Bi": {"effective_coordination_number": 3.26, "oxygen_bond_angstrom": 2.203, "share_of_its_oxygens_on_Si": 0.57, "share_of_its_oxygens_on_Hf": 0.57}, "Sn": {"effective_coordination_number": 4.94, "oxygen_bond_angstrom": 2.023, "share_of_its_oxygens_on_Si": 0.5, "share_of_its_oxygens_on_Hf": 0.7}}, "Si_O_Si_bridges": 40, "oxygens_on_one_Si": 16, "O_O_bonds": 0}, "structure_from_the_learned_potentials": {"cell_angstrom": [10.5, 10.5, 28.0], "elements": "Si Si O O O O Si Si O Si Si Si O O Si O O O O O Si Si Si O Si Si O O Si Si O Si O O O O O Si Si O O O O O O O O O O O Si O Si O O O Si O O O Si O O O O O O O O Si Si O O O O O O O O Hf Hf O Hf Hf O O Hf O O Hf Hf O O O Hf O O O O O O O Hf O O Hf Hf Hf Hf O O Hf Hf O O O Hf Hf O O O O O O Hf O O Hf Hf O O O O Hf O O Hf O O O Hf O Hf O Sn O O O Bi O O Sn Bi O O", "tags": "01010001011101111101010101100000111011110001101110110101101000011001101012222211222222211221121212121111111222211221222111212212121221111122111111111111111", "positions_angstrom": [[0.085, 1.847, 6.269], [0.978, 7.993, 9.242], [5.733, 1.923, 8.932], [1.403, 5.505, 11.05], [9.48, 2.924, 5.638], [9.494, 8.159, 6.209], [8.336, 3.964, 6.265], [1.801, 10.363, 14.411], [6.788, 7.422, 5.98], [2.992, 2.867, 11.226], [6.823, 1.318, 9.996], [3.572, 0.089, 12.217], [6.843, 3.628, 5.69], [3.465, 6.788, 12.272], [5.637, 8.992, 10.57], [2.897, 9.438, 15.245], [6.689, 8.254, 11.542], [1.373, 2.945, 11.24], [8.656, 5.58, 6.161], [8.163, 6.285, 10.609], [0.212, 9.227, 6.56], [0.365, 4.211, 11.039], [4.4, 2.756, 8.537], [8.974, 0.966, 12.669], [8.275, 7.118, 6.641], [8.917, 7.317, 9.624], [4.349, 9.446, 11.435], [4.267, 8.167, 5.198], [3.259, 9.254, 5.948], [3.869, 7.798, 8.316], [1.657, 8.867, 5.837], [5.261, 3.991, 5.952], [6.853, 0.261, 13.809], [9.163, 8.759, 10.335], [5.083, 7.462, 17.587], [4.216, 2.88, 5.326], [5.389, 10.247, 15.959], [5.506, 10.058, 14.378], [7.511, 6.902, 11.959], [3.66, 3.409, 9.841], [1.594, 2.156, 5.72], [10.28, 0.24, 6.073], [2.362, 7.375, 8.744], [4.967, 8.0, 9.488], [0.48, 9.587, 18.397], [8.092, 7.309, 8.262], [8.343, 1.641, 9.472], [3.4, 1.302, 11.193], [6.713, 1.822, 11.564], [3.715, 9.208, 7.519], [7.489, 1.541, 13.007], [1.375, 8.156, 10.874], [5.203, 6.975, 5.877], [1.585, 1.415, 14.762], [8.313, 3.641, 7.846], [5.4, 8.441, 14.075], [7.112, 4.191, 15.035], [0.012, 2.103, 7.871], [10.392, 6.802, 9.171], [4.516, 6.73, 7.317], [3.172, 1.799, 5.997], [5.078, 5.465, 5.252], [3.427, 1.845, 7.608], [9.832, 4.506, 12.235], [10.01, 3.81, 9.741], [3.462, 0.288, 5.441], [4.916, 3.97, 7.564], [4.368, 0.452, 13.572], [6.463, 10.232, 9.949], [9.313, 2.744, 8.739], [1.933, 6.856, 11.793], [0.502, 9.185, 8.179], [2.422, 4.294, 17.157], [4.24, 4.243, 20.989], [1.763, 2.488, 22.747], [4.572, 5.993, 22.801], [9.822, 2.486, 22.802], [1.764, 5.99, 22.748], [8.028, 7.662, 17.033], [9.215, 6.103, 17.057], [3.13, 9.49, 21.274], [7.012, 9.492, 22.746], [5.717, 7.739, 22.376], [0.466, 4.235, 22.376], [4.24, 0.741, 20.99], [1.712, 7.741, 20.788], [0.465, 7.736, 22.375], [2.471, 7.795, 17.109], [0.968, 4.305, 14.45], [0.468, 0.736, 22.377], [8.38, 9.489, 21.274], [0.541, 2.158, 18.044], [5.004, 4.567, 17.977], [9.492, 0.737, 20.989], [3.985, 2.699, 17.512], [6.962, 7.736, 20.788], [3.349, 6.397, 15.183], [1.763, 9.488, 22.747], [2.969, 9.388, 19.161], [7.014, 5.992, 22.748], [3.466, 3.526, 12.641], [0.514, 9.376, 14.65], [3.74, 5.978, 17.282], [1.085, 7.016, 13.224], [2.743, 2.614, 19.185], [1.371, 7.884, 18.794], [1.134, 4.185, 18.624], [3.129, 5.992, 21.274], [5.715, 0.739, 22.376], [4.572, 9.489, 22.801], [7.01, 2.488, 22.746], [4.134, 9.406, 17.259], [1.662, 0.638, 18.718], [9.823, 5.987, 22.799], [1.712, 4.239, 20.791], [2.778, 6.066, 19.1], [8.379, 2.486, 21.275], [8.38, 5.987, 21.274], [4.57, 2.493, 22.802], [8.142, 9.438, 19.22], [4.019, 2.876, 15.558], [8.508, 5.148, 15.043], [9.49, 4.235, 20.99], [5.711, 2.143, 18.36], [3.13, 2.492, 21.274], [6.962, 0.738, 20.79], [9.822, 4.194, 17.562], [5.715, 4.24, 22.377], [6.884, 3.969, 18.572], [6.96, 4.241, 20.791], [8.35, 0.87, 17.066], [1.712, 0.742, 20.789], [9.491, 7.738, 20.987], [6.891, 7.937, 18.579], [5.732, 9.717, 18.483], [0.08, 6.684, 15.67], [7.191, 0.686, 18.613], [8.13, 2.508, 19.214], [4.241, 7.741, 20.987], [9.822, 9.487, 22.801], [10.071, 5.611, 13.83], [7.768, 5.864, 18.881], [4.904, 6.572, 13.711], [3.172, 0.758, 17.387], [2.532, 3.165, 14.368], [7.326, 3.668, 16.591], [0.19, 6.278, 18.489], [2.092, 10.178, 12.789], [9.604, 2.331, 16.397], [7.376, 2.909, 13.99], [8.779, 7.3, 12.951], [1.728, 7.7, 15.151], [9.749, 9.398, 12.336], [5.79, 5.107, 14.941], [6.443, 5.926, 12.609]]}, "structure_after_r2SCAN": {"cell_angstrom": [10.5, 10.5, 28.0], "elements": "Si Si O O O O Si Si O Si Si Si O O Si O O O O O Si Si Si O Si Si O O Si Si O Si O O O O O Si Si O O O O O O O O O O O Si O Si O O O Si O O O Si O O O O O O O O Si Si O O O O O O O O Hf Hf O Hf Hf O O Hf O O Hf Hf O O O Hf O O O O O O O Hf O O Hf Hf Hf Hf O O Hf Hf O O O Hf Hf O O O O O O Hf O O Hf Hf O O O O Hf O O Hf O O O Hf O Hf O Sn O O O Bi O O Sn Bi O O", "tags": "01010001011101111101010101100000111011110001101110110101101000011001101012222211222222211221121212121111111222211221222111212212121221111122111111111111111", "positions_angstrom": [[0.085, 1.847, 6.269], [0.956, 7.969, 9.216], [5.733, 1.923, 8.932], [1.336, 5.443, 11.013], [9.48, 2.924, 5.638], [9.494, 8.159, 6.209], [8.336, 3.964, 6.265], [1.675, 10.214, 14.319], [6.788, 7.422, 5.98], [2.94, 2.831, 11.226], [6.81, 1.278, 9.964], [3.483, 0.001, 12.201], [6.843, 3.628, 5.69], [3.297, 6.784, 12.27], [5.63, 8.987, 10.536], [2.707, 9.224, 15.171], [6.672, 8.266, 11.538], [1.314, 2.88, 11.231], [8.656, 5.58, 6.161], [8.091, 6.248, 10.589], [0.212, 9.227, 6.56], [0.322, 4.153, 11.016], [4.4, 2.756, 8.537], [8.815, 0.85, 12.726], [8.275, 7.118, 6.641], [8.896, 7.268, 9.625], [4.34, 9.444, 11.389], [4.267, 8.167, 5.198], [3.259, 9.254, 5.948], [3.869, 7.798, 8.316], [1.657, 8.867, 5.837], [5.261, 3.991, 5.952], [6.686, 0.084, 13.804], [9.122, 8.7, 10.348], [4.706, 7.215, 17.495], [4.216, 2.88, 5.326], [5.154, 10.062, 15.984], [5.34, 9.893, 14.399], [7.353, 6.827, 11.914], [3.64, 3.363, 9.855], [1.594, 2.156, 5.72], [10.28, 0.24, 6.073], [2.362, 7.375, 8.744], [4.97, 7.964, 9.484], [0.077, 9.345, 18.245], [8.092, 7.309, 8.262], [8.337, 1.657, 9.502], [3.333, 1.269, 11.252], [6.596, 1.687, 11.546], [3.715, 9.208, 7.519], [7.308, 1.376, 13.0], [1.292, 8.11, 10.856], [5.203, 6.975, 5.877], [1.451, 1.273, 14.639], [8.313, 3.641, 7.846], [5.241, 8.285, 14.078], [6.845, 4.014, 14.967], [0.012, 2.103, 7.871], [10.372, 6.773, 9.146], [4.516, 6.73, 7.317], [3.172, 1.799, 5.997], [5.078, 5.465, 5.252], [3.427, 1.845, 7.608], [9.724, 4.406, 12.159], [10.02, 3.832, 9.682], [3.462, 0.288, 5.441], [4.916, 3.97, 7.564], [4.206, 0.306, 13.612], [6.475, 10.188, 9.867], [9.313, 2.744, 8.739], [1.781, 6.807, 11.766], [0.502, 9.185, 8.179], [2.042, 4.048, 17.038], [3.747, 3.987, 20.884], [1.271, 2.231, 22.642], [4.08, 5.736, 22.695], [9.33, 2.229, 22.696], [1.271, 5.734, 22.642], [7.622, 7.385, 16.922], [8.864, 5.878, 16.942], [2.637, 9.233, 21.168], [6.52, 9.235, 22.64], [5.225, 7.482, 22.27], [-0.027, 3.978, 22.271], [3.747, 0.484, 20.885], [1.219, 7.484, 20.683], [-0.028, 7.48, 22.27], [2.118, 7.57, 17.019], [0.741, 4.192, 14.402], [-0.024, 0.479, 22.271], [7.888, 9.232, 21.168], [0.138, 1.904, 17.92], [4.612, 4.336, 17.912], [9.0, 0.481, 20.884], [3.6, 2.452, 17.43], [6.47, 7.48, 20.683], [3.074, 6.203, 15.102], [1.271, 9.232, 22.642], [2.536, 9.147, 19.064], [6.521, 5.735, 22.643], [3.352, 3.522, 12.65], [0.35, 9.268, 14.573], [3.362, 5.735, 17.191], [0.861, 6.889, 13.162], [2.312, 2.374, 19.079], [0.962, 7.654, 18.672], [0.751, 3.955, 18.511], [2.636, 5.736, 21.169], [5.222, 0.482, 22.271], [4.079, 9.232, 22.695], [6.517, 2.232, 22.64], [3.794, 9.18, 17.193], [1.248, 0.39, 18.602], [9.33, 5.73, 22.693], [1.22, 3.983, 20.685], [2.347, 5.804, 18.991], [7.886, 2.23, 21.17], [7.887, 5.73, 21.168], [4.077, 2.236, 22.697], [7.724, 9.191, 19.103], [3.782, 2.746, 15.505], [8.253, 4.941, 14.96], [8.997, 3.978, 20.885], [5.32, 1.91, 18.252], [2.637, 2.235, 21.168], [6.469, 0.482, 20.684], [9.457, 3.956, 17.453], [5.222, 3.984, 22.272], [6.48, 3.738, 18.493], [6.467, 3.984, 20.686], [7.943, 0.665, 16.94], [1.22, 0.485, 20.684], [8.998, 7.481, 20.881], [6.497, 7.669, 18.481], [5.313, 9.454, 18.465], [-0.224, 6.552, 15.614], [6.781, 0.434, 18.48], [7.701, 2.248, 19.114], [3.748, 7.484, 20.882], [9.33, 9.23, 22.695], [9.826, 5.474, 13.773], [7.377, 5.63, 18.826], [4.704, 6.439, 13.67], [2.793, 0.519, 17.296], [2.312, 3.078, 14.304], [7.004, 3.512, 16.528], [-0.207, 6.044, 18.398], [1.999, 10.021, 12.71], [9.223, 2.104, 16.277], [7.124, 2.732, 13.961], [8.574, 7.143, 12.983], [1.46, 7.531, 15.065], [9.526, 9.289, 12.382], [5.552, 4.946, 14.828], [6.204, 5.881, 12.469]]}, "run_times": ["melt and quench of 2 cells with the learned potential PET-MAD, 64 runs (155 atoms): 1,879 to 5,284 s each on 4 vCPUs (AMD EPYC, Intel Xeon).", "r²SCAN relaxation, 128 runs (155 atoms): 81 to 1,087 s each on 16 vCPUs (AMD EPYC, Intel Xeon).", "HSE06 single point, 4 runs (155 atoms): 502 to 830 s each on 16 vCPUs (AMD EPYC, Intel Xeon)."]}